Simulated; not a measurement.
{"formula": "LaNb7O19", "space_group": "P321", "property": "second-order optical susceptibility", "method": {"name": "r²SCAN perturbation theory to third order, for the electrons at low frequency with the ions held", "program": "The DFT code, with our own scripts for the figures over directions", "known_error": "In our tests on 17 crystals with gaps over 1.5 eV in r²SCAN, a main entry was typically 15% from the one measured with infrared light and at worst 3 times it, in NaNO₂, and small entries were far rougher."}, "notes": ["The response has local fields but no excitons, and keeps r²SCAN's own gap, which is about 2.6 eV on its k-mesh, though a mesh can miss the band edges.", "d is half of χ⁽²⁾, in Voigt's notation with x along a and z along c. Symmetry, and Kleinman's at low frequency, gives the entries that aren't listed, and all change sign in the inverted crystal.", "A powder's d is Kurtz and Perry's root mean square over orientations, which ignores phase matching. The largest d is a size, without its sign.", "Miller's ratio is the powder's d over the cube of the mean linear susceptibility.", "The remaining notes are on the crystal's structure and ground state.", "The gap in r²SCAN is typically 20 to 30% too narrow, by our tests."], "caution": "The crystal's structure or ground state is in some doubt; see the notes after the results.", "structure": {"cell": {"a": 6.255, "c": 20.11}, "sites": [["La", "2d", "1/3", "2/3", 0.1537], ["Nb", "2d", "1/3", "2/3", 0.8414], ["Nb", "3e", 0.6448, 0, 0], ["Nb", "3f", 0.359, 0, 0.5], ["Nb", "6g", 0.0004, 0.359, 0.3124], ["O", "2d", "1/3", "2/3", 0.0226], ["O", "2d", "1/3", "2/3", 0.2854], ["O", "2d", "1/3", "2/3", 0.511], ["O", "2d", "1/3", "2/3", 0.6821], ["O", "3e", 0.2429, 0, 0], ["O", "3f", 0.757, 0, 0.5], ["O", "6g", -0.0002, 0.7546, 0.6927], ["O", "6g", 0.0347, 0.4133, 0.4032], ["O", "6g", 0.0537, 0.4287, 0.7907], ["O", "6g", 0.0575, 0.6206, 0.9058]], "relaxed_in": "r²SCAN", "starting_structure": "a measured one from the Crystallography Open Database"}, "values": {"powder_d_pm_per_V": 0.74, "largest_d_with_pump_and_harmonic_polarised_alike_pm_per_V": 1.08, "light_polarised_for_that_d": "along a", "d_pm_per_V": {"d11": 1.08}, "refractive_indices_for_light_polarised": {"across c": 2.407, "along c": 2.441}, "miller_ratio_pm_per_V": 0.007}, "ground_state": {"method": "r²SCAN", "program": "dft", "energy_above_hull_meV_per_atom": 0, "magnetic_order": "none"}, "notes_on_the_results": {"notes": ["The remaining notes are on the crystal's structure and ground state.", "In a separate calculation of its elastic constants at 0 K, a strain lowered the structure's energy, so it came out mechanically unstable. These values are for it undistorted."]}, "run_times": {"this_property": ["r²SCAN DFPT Raman tensors and χ⁽²⁾ with their ground state (54 atoms, 32 k-points, further k-points of its own for the field's response): 9.3 min on 16 vCPUs (AMD EPYC)."]}}